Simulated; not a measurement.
{"material": "amorphous Ti₅₅N₁₉Zr₁₄Y₁₂", "nominal_atomic_percent": {"N": 19.0, "Ti": 55.0, "Y": 12.0, "Zr": 14.0}, "how_its_cells_were_made": "The learned potential PET-MAD-S 1.6 cooled 6 melts of about 100 atoms (starting temperature 3300 to 3500 K) at 72 to 77 K/ps, with its pressure corrected to DFT's, to 45% of their starting temperature, and then to 300 K in a few ps. VASP, in r²SCAN at one k-point, without spin, then relaxed each glass's atoms and volume at 0 K. Springs keep nitrogen atoms from pairing while a cell is hot, so a real melt might lose that nitrogen as gas. So fast a quench leaves more disorder than a real glass has, and the composition may really crystallise or unmix.", "cells": 6, "density": {"method": "The volume that VASP's r²SCAN gave after the learned potential's quench.", "known_error": "Against 31 measured amorphous metals it was 3% high on average, and its root-mean-square error in a change was 9%.", "g_per_cm3": 4.98}, "resistivity": {"method": "Calculated by the Kubo–Greenwood formula, in r²SCAN without spin, by our plane-wave PAW DFT code, at 500 eV on a shifted 3×3×3 mesh. The formula's delta function is broadened to a half-width of 0.1 eV at 1/e of its height. The cells' conductivities are averaged over the axes and then over the cells. The structure is VASP's relaxed one, with no thermal motion, so the temperature enters only by the Fermi function. Spin–orbit coupling, localisation beyond the cell, and a real sample's impurities, voids and surfaces are left out.", "known_error": "It narrowly missed our bar on 93 measured amorphous metals with under 40% of Mn, Fe and Co. It was about 10% low on average, and the root-mean-square error of the logarithm was 26% (32% among films), against 53% for one constant. By a split made afterwards, the 71 that are based on transition metals give 21% against 28%, with 83% of clearly different pairs in the right order, where our bar is 85%. All ten that measure over 300 µΩ cm came out at 0.4 to 0.7 of that. Only one of the 93 held nitrogen, and none was a boride or phosphide of an early transition metal.", "numerical_tests": "In tests on other cells, a 4×4×4 mesh moved seven resistivities by −2 to +7%. In PBEsol, 200 atoms moved three glasses' by about 1%, and raised a better conductor's by 19%. Our own sum on VASP's matrix elements agreed within 3% in three cells, in r²SCAN and PBEsol.", "cautions": ["Some of these results are doubtful; see the notes after them."], "at_300_k_microohm_cm": 237.0, "its_standard_error_over_the_cells": 4.0, "by_cell_microohm_cm": {"1": 233.0, "2": 243.0, "3": 224.0, "4": 231.0, "5": 241.0, "6": 249.0}, "at_other_broadenings_microohm_cm": {"0.05 eV": 238.0, "0.2 eV": 227.0, "0.4 eV": 211.0}, "notes_on_the_results": {"cautions": ["In cells 1 and 4, Bragg reflections are stronger than in most of our glasses, and such partial order can lower the resistivity.", "In cells 1 and 3, the program found no broadening at which the conductivity is level at 300 K.", "The ten checked alloys that were calculated at over 200 µΩ cm came out at 0.5 to 1.4 of their measured values, and mostly too low."]}}, "thermal_conductivity": {"method": "The electrons' part is from the same Kubo–Greenwood sums, in r²SCAN without spin, by our plane-wave PAW DFT code. The vibrations' part is by the harmonic theory of Allen and Feldman, in r²SCAN without spin, by our plane-wave PAW DFT code. That relaxed the atoms of cells 1 and 2 again, and found the force constants by perturbation theory, at 500 eV and Γ with the levels smeared by 0.2 eV. They were interpolated to 4×4×4 wavevectors, and the theory's delta function was given a standard deviation of 0.67 meV. The structure is frozen at every temperature. Anharmonicity and the long free paths of sound waves are left out.", "known_error": "It failed our check on 17 totals from laboratories, with a root-mean-square error of the logarithm of 44%, against 42% for a guess from one resistivity for all. Without one paper's three Fe–Sn films, whose values are indirect, those are 27 and 39%. By a split made afterwards, the seven non-magnetic ones, all bulk glasses of Zr or Pd, give 9 and 15%, but are too few to judge by. The electrons' part has the resistivity's error. In five non-magnetic glasses the vibrations' part was 0.4 to 0.8 of what the measured total leaves after the Wiedemann–Franz law. Only room temperature was compared.", "total_at_300_k_w_per_m_k": 3.67, "electrons_part_at_300_k_w_per_m_k": 3.13, "their_lorenz_number_v2_per_k2": 2.47e-08, "vibrations_part_at_300_k_w_per_m_k": 0.54, "total_by_temperature_w_per_m_k": {"100 K": 1.43, "150 K": 2.03, "200 K": 2.58, "250 K": 3.12, "300 K": 3.67, "400 K": 4.76, "500 K": 5.88, "600 K": 7.02}}, "thermopower": {"method": "The same Kubo–Greenwood sums, in r²SCAN without spin, by our plane-wave PAW DFT code.", "known_error": "It isn't converged in the mesh or the broadening, and halving or doubling that flipped its sign in about a third of 270 alloys. In three papers' nine glasses, eight of them based on Ca or Ga, its sign was right, and its root-mean-square error was 4 µV/K, against 6 for guessing zero. It didn't follow their changes with composition.", "at_300_k_microvolt_per_k": 1.3, "its_standard_error_over_the_cells": 0.7, "at_other_broadenings_microvolt_per_k": {"0.05 eV": 1.8, "0.2 eV": 0.9}}, "density_of_states": {"method": "Our sums over the same levels, in r²SCAN without spin, by our plane-wave PAW DFT code, each broadened by exp(−x²/s²) with s = 0.15 eV, and counting both spins.", "known_error": "It wasn't checked against measurements. A measured Sommerfeld coefficient is larger than the bare one, by the electrons' coupling to vibrations and spins.", "at_the_fermi_level_per_ev_and_atom": 0.91, "bare_sommerfeld_coefficient_mj_per_k2_and_mole_of_atoms": 2.1, "by_depth_below_the_fermi_level_per_ev_and_atom": {"0.5 eV": 1.1, "1 eV": 1.15, "1.5 eV": 1.0, "2 eV": 0.64, "2.5 eV": 0.32, "3 eV": 0.2, "3.5 eV": 0.14, "4 eV": 0.26, "4.5 eV": 0.55, "5 eV": 0.67, "5.5 eV": 0.61, "6 eV": 0.28, "6.5 eV": 0.01, "7 eV": 0.0, "7.5 eV": 0.0, "8 eV": 0.0}}, "thermodynamics": {"method": "Our harmonic sums over the modes of cells 1 and 2, in r²SCAN without spin, by our plane-wave PAW DFT code, at constant volume and with no part for electrons or spins.", "known_error": "They weren't checked against measurements. They leave out anharmonicity, expansion, the glass transition and the configurational entropy.", "heat_capacity_j_per_g_k": {"100 K": 0.233, "150 K": 0.315, "200 K": 0.364, "250 K": 0.395, "300 K": 0.415, "400 K": 0.439, "500 K": 0.451, "600 K": 0.458}, "vibrational_entropy_at_300_k_j_per_k_and_mole_of_atoms": 27.8, "zero_point_energy_mev_per_atom": 45.1}, "run_times": ["r²SCAN ground state and Kubo–Greenwood sums in our DFT code, 6 runs (98 to 102 atoms): 260 to 340 s each on 16 vCPUs (AMD EPYC).", "r²SCAN relaxation, perturbation theory and Allen–Feldman sums in our DFT code, 2 runs (98 to 102 atoms): 709 to 756 s each on 16 vCPUs (AMD EPYC)."]}